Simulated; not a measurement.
{"formula": "CaRhB", "space_group": "P4/nmm", "property": "one free layer's structure and bands, and the energy to peel it off the crystal", "method": {"name": "r²SCAN+rVV10", "program": "dft", "known_error": "In our tests its exfoliation energies lay within the wide scatter of measurements for three crystals and 35% under the one measurement for a fourth, and of gapless layers only graphene has been compared, whose work function it put 0.3 eV too low."}, "notes": ["The layer's values leave out spin–orbit coupling.", "The layer was relaxed with about 14 Å of vacuum between its images, keeping its symmetry, and wasn't tested for distortions or unstable vibrations. Its cell is converged to about 0.3% by its stress, with any steps made between relaxations in fixed cells.", "The space group and the ground state are the bulk crystal's, as are the sizes of the errors in the later notes, though their warnings about the method hold for the layer too."], "caution": "Some of these results are doubtful; see the notes after them.", "structure": {"free_layer": {"layer_group_in_its_standard_setting": "p4/nmm", "cell": {"a": 3.807, "b": 3.807, "gamma": 90.0}, "columns": ["element", "x", "y", "height_Å"], "atoms": [["Ca", 0.5, 0.5, -2.298], ["Ca", 0.0, 0.0, 2.298], ["Rh", 0.0, 0.5, 0.0], ["Rh", 0.5, 0.0, 0.0], ["B", 0.0, 0.0, -0.977], ["B", 0.5, 0.5, 0.977]], "relaxed_in": "r²SCAN+rVV10"}, "bulk_crystal": {"origin_choice": 2, "cell": {"a": 3.829, "c": 7.95}, "sites": [["Ca", "2c", 0.25, 0.25, 0.2977], ["Rh", "2a", 0.75, 0.25, 0], ["B", "2c", 0.25, 0.25, 0.8868]], "relaxed_in": "r²SCAN+rVV10", "starting_structure": "a guess, made by putting other elements into a structure that a learned potential had relaxed, and scaling its cell"}}, "values": {"exfoliation_energy_meV_per_Å2": 69.1, "exfoliation_energy_meV_per_atom": 169, "layer_band_gap_eV": 0.0, "layer_states_at_fermi_level_per_eV_per_atom": 0.24, "layer_band_overlap_eV": 0.3, "layer_work_function_eV": 3.2, "layer_magnetic_order": "none", "layer_thickness_between_outermost_nuclei_Å": 4.6, "layer_strain_when_freed_percent": -0.6, "layer_spacing_in_the_crystal_Å": 7.95, "shortest_contact_between_layers_Å": 4.2}, "ground_state": {"method": "r²SCAN+rVV10", "program": "dft", "energy_above_hull_meV_per_atom": 51, "magnetic_order": "none"}, "notes_on_the_results": {"notes": ["Those differ slightly, which adds to the error of any difference between the runs, and can by itself fail a check.", "The layer's bands overlap only slightly, and the method makes gaps too narrow, so the real layer may have one.", "The shortest contact between the crystal's layers is Ca–Ca, which may be partly a chemical bond, unlike those in the van der Waals crystals of our tests.", "The remaining notes are on the crystal's structure and ground state.", "The ground state's bands, in r²SCAN+rVV10, touch or overlap only slightly, and that functional can close a real gap."]}, "run_times": {"this_property": ["r²SCAN+rVV10 single point, 2 runs (6 atoms, 2,025 k-points): 8 to 14 s each on 16 vCPUs (AMD EPYC).", "r²SCAN+rVV10 single point, 4 runs (6 atoms, 225 k-points, cell with vacuum): from 14 s to 74 s (spin-polarised) on 4 vCPUs (AMD EPYC), summing to 2.9 min.", "r²SCAN+rVV10 relaxation in a fixed cell, 3 runs (6 atoms, 225 k-points, cell with vacuum): from 19 s (4 steps) to 24 s (5 steps) on 16 vCPUs (AMD EPYC), summing to 64 s.", "r²SCAN+rVV10 single point with band energies, 2 runs (6 atoms, 225 k-points, cell with vacuum): 12 s (bands at 111 k-points) and 18 s (bands at 291 k-points) on 16 vCPUs (AMD EPYC).", "r²SCAN+rVV10 single point with band energies (6 atoms, 225 k-points, bands at 10 k-points, cell with vacuum): 16 s on 4 vCPUs (AMD EPYC).", "Together these used 44 vCPU-minutes."]}}